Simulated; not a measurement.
{"formula": "Ba2Zn5Al3", "space_group": "P-4m2", "property": "optical response and colour of a metal", "method": {"name": "r²SCAN", "program": "dft", "known_error": "In our tests on 21 metals, its reflectance near 633 nm missed the measured one by 4 percentage points in the median, but by 19 to 28 in copper, TiN and AuAl₂, and in an earlier test by 38 in VN."}, "notes": ["The spectrum is that of independent particles, without local fields or spin–orbit coupling. The free electrons' damping isn't calculated, but taken as 0.1 eV. The transitions between bands are smeared by 0.1 eV, and their lifetimes, which would smooth peaks and dips, are left out.", "A reflectance is a flat surface's at normal incidence, and the colour is that of its mirror reflection in daylight. They and ε are means over polarisations. The film is free-standing and has that mean ε, and the sunlight is AM1.5G. The sphere is far smaller than the wavelength, and a value for a range is a mean over photon energy. The dip is the lowest clear local minimum from 390 to 750 nm, and its place is only rough.", "The lowest plasmon is taken as the first energy at which ε₁ rises through zero with an ε₂ under 2, or under 5 if that zero is sharp. The strongest peak of energy loss can lie far higher. Over 8 eV ε₁ often grazes zero, so the plasmon can be many eV wide, and another zero could have counted. Its energy hasn't been tested against measurement."], "values": {"unscreened_plasma_energy_of_free_electrons_eV": 4.38, "least_unscreened_plasma_energy_over_polarisations_eV": 3.55, "polarisation_of_plasmon_and_onset": "across c", "lowest_plasmon_eV": 11.21, "interband_onset_eV": null, "reflectance_percent": {"450 nm": 55, "550 nm": 59, "633 nm": 56, "650 nm": 56}, "permittivity_at_633_nm": {"ε1": -3.4, "ε2": 21}, "dip_in_reflectance": {"wavelength_nm": 420, "reflectance_percent": 53}, "interband_ε2": {"0.5 eV": 78, "0.75 eV": 41, "1 eV": 27, "1.25 eV": 22, "1.5 eV": 22, "2 eV": 22, "3 eV": 13, "5 eV": 4.3}, "plasmonic_quality_−ε1/ε2_at_633_nm": 0.16, "colour_CIELAB": {"L*": 81, "a*": -3, "b*": 3, "C*": 4}, "sunlight_absorbed_by_an_opaque_piece_percent": 37, "daylight_through_a_10_nm_film_percent": 23, "width_of_hyperbolic_range_eV": 0.0, "absorption_of_a_small_sphere_in_water_um2_per_um3": {"400 to 700 nm": 17, "700 to 1350 nm": 5.7}, "mean_interband_ε2_from_800_to_2500_nm": 33}, "structure": {"cell": {"a": 4.546, "c": 10.869}, "sites": [["Ba", "2g", 0, 0.5, 0.2427], ["Zn", "1a", 0, 0, 0], ["Zn", "1b", 0.5, 0.5, 0], ["Zn", "1c", 0.5, 0.5, 0.5], ["Zn", "2g", 0, 0.5, 0.8827], ["Al", "1d", 0, 0, 0.5], ["Al", "2g", 0, 0.5, 0.6342]], "relaxed_in": "r²SCAN", "starting_structure": "a calculated one from the Alexandria database"}, "ground_state": {"method": "r²SCAN", "program": "dft", "energy_above_hull_meV_per_atom": 59, "magnetic_order": "none"}, "notes_on_the_results": {"notes": ["The free electrons' plasma energy is 4.38 eV (4.7 across c and 3.6 along c). The plasmon is given for light polarised across c, where the crystal conducts best. That polarisation's ε₁ first rises through zero at 1.37 eV, but with an ε₂ of 23 that is too damped to count as a plasmon. The lowest zero that is sharp, or has little loss, is the plasmon at 11.21 eV.", "For light polarised across c, the ε₂ of the transitions between bands is already over 1 at 0.3 eV, the lowest energy that is looked at, so no onset is given. A clear window, in which it stays under 1 just above the plasmon, is looked for only where the plasmon lies under 5 eV.", "At 633 nm, by axis, ε is −4.6 + 27i across c and −0.98 + 11i along c. Depending on the polarisation, it reflects 61% across c and 45% along c, a contrast of 16 points.", "The absorption of a small sphere of it in water has no strong, clear peak between 0.5 and 5 eV, but rises to 126 μm² per μm³ by 5 eV. The sphere's plasmon needs ε₁ near −3.5 and a small ε₂.", "From 2.04 eV to 2.42 eV, ε₁ is negative for one polarisation and positive for another, and that is the widest of several such stretches. But to count as hyperbolic it has to be larger in size than ε₂ in both, and no such range is 0.05 eV wide. Within that stretch it comes nearest at 2.20 eV, where ε is −11 + 21i across c and 0.47 + 13i along c."]}, "run_times": {"this_property": ["r²SCAN single point with independent-particle optics (10 atoms, 256 k-points, 128-point k-mesh for the optics, 121 bands, k·p interpolation between the k-points): 80 s on 4 vCPUs (AMD EPYC)."]}}